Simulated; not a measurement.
{"formula": "Cu2InAlSeS3", "space_group": "P1", "property": "shifts of the vibrations at Γ with pressure", "method": {"name": "harmonic modes at Γ, from force constants by perturbation theory in r²SCAN, in cells with 2% less and more volume, with the shape and atoms relaxed", "program": "The DFT code, with our own scripts for the modes and their slopes", "known_error": "In our tests on 14 insulators without moments, half of 62 measured slopes, all under 10 cm⁻¹ per GPa, were met within 0.4, and nine in ten within 1.1."}, "notes": ["A Grüneisen parameter is −d ln ν/d ln V, and a slope is that times the frequency over the bulk modulus, both at zero pressure and 0 K.", "In our tests, two codes' Grüneisen parameters differed by up to 0.15 for lines above 170 cm⁻¹, and mostly by up to 0.4 for those from 90 to 150, and none under 90 was compared. For a line near 90 cm⁻¹ that pressure softens fast, they were −5.9 and −4.4.", "Polar modes are taken at their transverse frequencies.", "The cell's angles change too, so the axes' changes needn't add up to the volume's.", "The remaining notes are on the crystal's structure and ground state.", "r²SCAN puts Cu's and Ag's filled d levels too high, so such a compound's gap is typically 0.6 to 1.1 eV too narrow, and can close."], "structure": {"cell": {"a": 5.475, "b": 5.48, "c": 6.693, "alpha": 113.85, "beta": 114.16, "gamma": 90.2}, "sites": [["Cu", "1a", 0, 0, 0], ["Cu", "1a", 0.2052, 0.7333, 0.4714], ["In", "1a", 0.7319, 0.26, 0.4843], ["Al", "1a", 0.4743, 0.516, 0.9921], ["Se", "1a", 0.5916, 0.1204, 0.7517], ["S", "1a", 0.1283, 0.6495, 0.753], ["S", "1a", 0.3371, 0.392, 0.2228], ["S", "1a", 0.8527, 0.8568, 0.2224]], "relaxed_in": "r²SCAN", "starting_structure": "a calculated one from the Open Quantum Materials Database"}, "values": {"highest_mode_slope_cm-1_per_GPa": 7.7, "highest_mode_gruneisen_parameter": 1.4, "least_gruneisen_parameter_of_modes_from_50_cm-1": -0.7, "modes": [{"frequency_cm-1": 69, "symmetry": "A", "allowed_in": "Raman and infrared", "gruneisen_parameter": -0.7, "slope_cm-1_per_GPa": -0.6, "kinetic_energy_and_motion": "Cu 62%, In 17%"}, {"frequency_cm-1": 73, "symmetry": "A", "allowed_in": "Raman and infrared", "gruneisen_parameter": -0.3, "slope_cm-1_per_GPa": -0.3, "kinetic_energy_and_motion": "Cu 67%"}, {"frequency_cm-1": 85, "symmetry": "A", "allowed_in": "Raman and infrared", "gruneisen_parameter": 0.4, "slope_cm-1_per_GPa": 0.4, "kinetic_energy_and_motion": "Cu 45%, In 40%"}, {"frequency_cm-1": 97, "symmetry": "A", "allowed_in": "Raman and infrared", "gruneisen_parameter": 0.5, "slope_cm-1_per_GPa": 0.6, "kinetic_energy_and_motion": "Cu 49%, In 22%, Se 19%"}, {"frequency_cm-1": 104, "symmetry": "A", "allowed_in": "Raman and infrared", "gruneisen_parameter": 1.1, "slope_cm-1_per_GPa": 1.5, "kinetic_energy_and_motion": "Cu 71%"}, {"frequency_cm-1": 107, "symmetry": "A", "allowed_in": "Raman and infrared", "gruneisen_parameter": 0.6, "slope_cm-1_per_GPa": 0.8, "kinetic_energy_and_motion": "Cu 46%, In 31%"}, {"frequency_cm-1": 146, "symmetry": "A", "allowed_in": "Raman and infrared", "gruneisen_parameter": 2.3, "slope_cm-1_per_GPa": 4.4, "kinetic_energy_and_motion": "Cu 50%, Se 34%"}, {"frequency_cm-1": 166, "symmetry": "A", "allowed_in": "Raman and infrared", "gruneisen_parameter": 2.6, "slope_cm-1_per_GPa": 5.7, "kinetic_energy_and_motion": "Cu 41%, Se 30%"}, {"frequency_cm-1": 178, "symmetry": "A", "allowed_in": "Raman and infrared", "gruneisen_parameter": 2.29, "slope_cm-1_per_GPa": 5.3, "kinetic_energy_and_motion": "Se 31%, Cu 30%, S 20%"}, {"frequency_cm-1": 204, "symmetry": "A", "allowed_in": "Raman and infrared", "gruneisen_parameter": 1.33, "slope_cm-1_per_GPa": 3.5, "kinetic_energy_and_motion": "S 34%, Al 21%, Cu 18%"}, {"frequency_cm-1": 218, "symmetry": "A", "allowed_in": "Raman and infrared", "gruneisen_parameter": 1.25, "slope_cm-1_per_GPa": 3.6, "kinetic_energy_and_motion": "Se 64%, In 21%"}, {"frequency_cm-1": 256, "symmetry": "A", "allowed_in": "Raman and infrared", "gruneisen_parameter": 2.26, "slope_cm-1_per_GPa": 7.6, "kinetic_energy_and_motion": "S 76%; stretches Cu–S"}, {"frequency_cm-1": 263, "symmetry": "A", "allowed_in": "Raman and infrared", "gruneisen_parameter": 2.15, "slope_cm-1_per_GPa": 7.4, "kinetic_energy_and_motion": "S 81%; stretches Cu–S"}, {"frequency_cm-1": 274, "symmetry": "A", "allowed_in": "Raman and infrared", "gruneisen_parameter": 1.74, "slope_cm-1_per_GPa": 6.3, "kinetic_energy_and_motion": "S 93%; stretches Cu–S"}, {"frequency_cm-1": 286, "symmetry": "A", "allowed_in": "Raman and infrared", "gruneisen_parameter": 1.46, "slope_cm-1_per_GPa": 5.5, "kinetic_energy_and_motion": "S 76%"}, {"frequency_cm-1": 305, "symmetry": "A", "allowed_in": "Raman and infrared", "gruneisen_parameter": 1.35, "slope_cm-1_per_GPa": 5.4, "kinetic_energy_and_motion": "S 84%"}, {"frequency_cm-1": 316, "symmetry": "A", "allowed_in": "Raman and infrared", "gruneisen_parameter": 1.11, "slope_cm-1_per_GPa": 4.6, "kinetic_energy_and_motion": "S 76%"}, {"frequency_cm-1": 327, "symmetry": "A", "allowed_in": "Raman and infrared", "gruneisen_parameter": 1.44, "slope_cm-1_per_GPa": 6.2, "kinetic_energy_and_motion": "S 87%"}, {"frequency_cm-1": 381, "symmetry": "A", "allowed_in": "Raman and infrared", "gruneisen_parameter": 1.32, "slope_cm-1_per_GPa": 6.6, "kinetic_energy_and_motion": "Al 56%, S 40%; stretches Al–S"}, {"frequency_cm-1": 417, "symmetry": "A", "allowed_in": "Raman and infrared", "gruneisen_parameter": 1.44, "slope_cm-1_per_GPa": 7.8, "kinetic_energy_and_motion": "Al 59%, S 41%; stretches Al–S"}, {"frequency_cm-1": 422, "symmetry": "A", "allowed_in": "Raman and infrared", "gruneisen_parameter": 1.4, "slope_cm-1_per_GPa": 7.7, "kinetic_energy_and_motion": "Al 58%, S 42%; stretches Al–S"}], "bulk_modulus_GPa": 76, "percent_change_of_axes_for_1_percent_of_volume": {"a": 0.35, "b": 0.34, "c": 0.31}}, "ground_state": {"method": "r²SCAN", "program": "dft", "energy_above_hull_meV_per_atom": 25, "magnetic_order": "none"}, "notes_on_the_results": {"notes": ["A separate calculation of its harmonic spectrum, by frozen waves, found no imaginary mode at its own wavevectors."]}, "run_times": {"this_property": ["r²SCAN relaxation in a fixed cell, 9 runs (8 atoms, 294 k-points): from 12 s (1 step) to 43 s (5 steps) on 16 vCPUs (AMD EPYC), summing to 4.9 min.", "r²SCAN DFPT Γ-point phonons with their ground state, 3 runs (8 atoms, 150 k-points): 42 to 52 s each on 16 vCPUs (Intel Xeon), summing to 2.3 min.", "Together these used 1.9 vCPU-hours."]}}